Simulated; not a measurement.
{"title": "A matched pair for the selective deposition of Mo: Mo(C₆H₆)₂, with no inhibitor, on TiN(100) and on Al₂O₃", "precursor": "Mo(C₆H₆)₂ [bis(benzene)molybdenum]", "co-reactant": "H₂ [hydrogen]", "series": ["Selective deposition: each precursor, with no inhibitor, on two surfaces. The first is bare TiN(100), and the second is amorphous Al₂O₃ with 7.2 OH per nm²"], "method": "Plane-wave PAW DFT, on periodic slabs. Learned potentials quenched any glass and proposed the poses and paths, and r²SCAN+rVV10 refined the lowest, so it gives the structures, bond lengths and charges. The other functionals' energies are single points on those structures, with hybrids only where the slab has a gap. A lower pose or path may exist, and only a few sorts of first reaction were searched.", "known_errors": "Such calculations failed our test of whether they predict a measured selectivity. A kinetic rule, which we fixed beforehand, turned their energies into a call of growth on one surface, on the other, or with no selectivity. It was right for 22 of 50 published cases (44%), where always saying “no selectivity” is right for 25. Of the 25 selective cases it got 6 and had 3 backwards, and it called 9 of the other 25 selective. Where all the functionals agreed it was right for 19 of 38. On 24 further cases it got 11, as does that same guess. This tests the slabs, the energies and that rule together, and says nothing of any one energy's accuracy. The simpler comparisons of rates that are given here weren't tested themselves, and neither they nor the methods' agreement should be read as a forecast of whether or where a film grows. Each surface is one small, ideal patch, which is taken to stay as it is. A rate is that of the most reactive site that was found, however scarce, so a face with few such sites can seem as reactive as one with many. Steps, grain boundaries, dirt, later reactions, the precursor's decomposition in the gas and the growth of nuclei are left out, so a ratio of first steps' rates isn't a film's selectivity. This method's transition states missed our check against measurements: r²SCAN+rVV10 put 18 of 19, mostly of small molecules on silicon and metals, lower against the gas than experiments do, and was off by 0.38 eV on average (76% of their mean size, or 3.7 decades in a rate at 250 °C), and rev-vdW-DF2 by 0.30 eV (59%). A second check judged r²SCAN+rVV10's mean errors by pass marks that we fixed beforehand. Its measurements are mostly of small molecules, and its desorptions mostly of weakly bound ones, near 200 K. The 55 free-energy barriers to desorption from metals were 22% off, mostly too high, which passes, but is no better than guessing one value for all (rev-vdW-DF2 was 30% off, mostly too low, and misses). Without Au and Ag r²SCAN+rVV10's error is 32%, which would miss. The 31 on bare oxides and graphite were 18% off, which passes (rev-vdW-DF2 was 29% off, and misses). The 20 prefactors of desorption were 1.5 decades off, mostly too high, which only just passes, but is no better than guessing one value for all. The 16 free-energy barriers to a first reaction on metals were 26% off, mostly too low, which misses (rev-vdW-DF2 was 26% off, mostly too low, and misses). The 14 free-energy barriers to a layer's decomposition on metals were 51% off, mostly too high, which misses, and is no better than guessing one value for all (rev-vdW-DF2 was 50% off, and misses). The worst was four times too high, in a perfect layer that left its fragments no free site, and 3 more layers gave no value. The 10 chances that a precursor reacts at a collision were 4.2 decades off, too high in 8, which misses, and is no better than guessing one value for all (rev-vdW-DF2 was 4.0 decades off, too high in 8, and misses). About half of those references are our estimates from the dose that saturates a face, whereas the calculation is for its best site. The 12 chances that H₂ or CH₄ reacts at a collision with a metal were 1.6 decades off, too high in 12, which passes (rev-vdW-DF2 was 1.0 decades off, too high in 10, and passes). The 43 full layers' densities were 27% off, which misses. On metals the outcome was right for 42 of 43 molecules that react on heating, and 18 of 27 that leave whole, which misses. Another 5 of its slowest cases hadn't ended. No rate was checked for a precursor of Mo, Ru or Hf, on a native oxide, or for any precursor on a layer. The Al₂O₃ slab isn't in its lowest form. The values here count from the slab as it was prepared, unless they say otherwise.", "definitions": "Energies are electronic ones, in eV, with no zero-point term. A binding energy, a top and a reaction energy count from the surface and the molecule apart, and are negative where they lie lower. A reaction's top is its highest saddle, or what stands in for one, and its products may lie higher still. Its barrier is that top above the whole molecule's bound state, as it's given. No barrier was searched between that state and the gas or a path's start, so the desorption barrier is taken as the binding's size. A reaction's values are those of the site where its path was followed, and its product may lie lower at another. A table of the fastest reaction's rates takes each method's own fastest at each temperature. A star marks what is bound to the surface, and ·H a molecule or ligand that has taken up a hydrogen.", "rates": {"about": "Rates are by transition-state theory, from each named method's energies on r²SCAN+rVV10's structures, with a value for each temperature. The spread is the range of the methods' logarithms. rev-vdW-DF2 and optB88-vdW are close kin, so their agreement shows little. Gases are ideal, with their translation, rigid rotation, symmetry number and spin. Calculated vibrations are r²SCAN+rVV10's harmonic ones, of the whole molecule and of the surface's light atoms that it engages. A small imaginary one counts as real, and any under 50 cm⁻¹ is raised to that. Estimated vibrations come from a rule of ours, which turns a gas's rigid motions into soft vibrations and is fitted to calculated ones, so their prefactors are only typical ones. On 919 calculated states, most of them outside that fit, it misses the free energy's thermal part by 12% on average (about 13-fold in a rate at 280 °C), and by far more with bulky ligands, so it's shifted to match a like calculated state where there is one. Where H₂ meets a precursor's fragment, the estimate for a top or an added product is instead the median of the like calculated ones, which misses those by 7% on average. Every site is taken to cover 0.2 nm², to match the calculated one, to ignore its neighbours and to trap each molecule that strikes it while it's empty. Desorption follows from that by detailed balance. “At once” marks a constant over kT/h, about 10¹³ s⁻¹, where this theory fails and no spread is given. A reaction's rate is how fast an unreacted site is converted for good, if that were its only reaction. A product can fall back until its by-product leaves, or until a further step uses it up, which is assumed to take a second. Only the time that a site spends unreacted is counted, so a rate can exceed that step's. An H atom that splits off an arriving molecule on a metal is assumed not to return. The rate includes the wait for a molecule, so it can't exceed the collisions, and methods that all reach that limit may still differ on the barrier. Tunnelling, other conformers and a weakly bound molecule's free gliding are left out, so the spread isn't the whole error. These are single steps on an ideal face, and not rates of growth.", "celsius": [150, 250, 350], "pressures_Pa": {"co-reactant": 100}}, "surfaces": {"TiN(100)": {"is": "bare TiN(100)", "work_function_eV": {"r²SCAN+rVV10": 2.79}}, "Al₂O₃": {"is": "amorphous Al₂O₃ with 7.2 OH per nm²", "note": "This is one patch of 1.1 nm² of one glass, whose sites differ from each other and from other patches'.", "slab's_band_edges_from_the_vacuum_eV": {"r²SCAN+rVV10": {"highest_filled": -6.72, "lowest_empty": -2.14}, "HSE06-D3(BJ)": {"highest_filled": -7.6, "lowest_empty": -1.92}}}}, "precursor_on_the_clean_surfaces": {"TiN(100)": {"cell": "1.16 nm², 104 atoms before the gas, 3×3 k-points and 510 eV", "whole_molecule": {"held_by": "no bond or hydrogen bond, going by distances", "bader_charge_of_the_bound_molecule_e": -0.06, "binding_energy_eV": {"rev-vdW-DF2": -0.72, "optB88-vdW": -0.88}, "vibrations": "calculated", "desorption": {"log10_prefactor_per_second_at_250_C": 16.1, "log10_rate_constant_per_second": {"r²SCAN+rVV10": [6.4, 8.3, 9.5], "rev-vdW-DF2": [8.7, 10.1, 11.0], "optB88-vdW": [8.5, 9.7]}}}, "fastest_reaction_by_r²SCAN+rVV10_at_250_C": {"equation": "Mo(C₆H₆)₂ → C₁₂H₁₁Mo* + H*, by C–H scission, on the face's metal atoms", "doubts": ["Some of these results are doubtful; see the notes after them."], "sort": "scission of one of its C–H bonds on the face's metal atoms", "lengths_at_its_top_Å": {"C–H, parting": 1.66}, "bader_charge_of_the_gas's_atoms_at_its_end_e": -0.66, "barrier_eV": {"r²SCAN+rVV10": 1.23, "rev-vdW-DF2": 1.19, "optB88-vdW": 1.19, "spread": "0.04 eV (3%)"}, "top_eV": {"r²SCAN+rVV10": 0.32, "rev-vdW-DF2": 0.48, "optB88-vdW": 0.31, "spread": "0.17 eV (53%)"}, "reaction_energy_eV": {"r²SCAN+rVV10": -2.59, "rev-vdW-DF2": -2.24, "optB88-vdW": -2.53, "spread": "0.35 eV (14%)"}, "vibrations": "calculated", "log10_prefactor_per_second_at_250_C": 12.4, "notes_on_the_results": {"doubts": ["Its reaction energy is that of a lower form of the product, to which no way was calculated."]}}, "log10_rate_of_the_fastest_reaction_per_site_per_second": {"r²SCAN+rVV10": [-3.0, -2.4, -1.9], "rev-vdW-DF2": [-4.8, -3.8, -3.2], "optB88-vdW": [-2.8, -2.3, -1.8], "spread": [2.0, 1.5, 1.4]}, "other_reactions": [{"equation": "Mo(C₆H₆)₂ → C₁₂H₁₁Mo* + H*, by C–H scission, with the H going to the face's N", "r²SCAN+rVV10": {"reaction_energy_eV": -0.06}, "notes_on_the_results": {"doubts": ["At 250 °C its product mostly falls back."]}}]}, "Al₂O₃": {"cell": "1.11 nm², 111 atoms before the gas, 1×1 k-points and 540 eV", "whole_molecule": {"held_by": "no bond or hydrogen bond, going by distances", "shortest_distances_Å": {"its Mo to the face's H": 2.88}, "bader_charge_of_the_bound_molecule_e": 0.03, "binding_energy_eV": {"r²SCAN+rVV10": -0.92, "rev-vdW-DF2": -0.8, "optB88-vdW": -1.04, "HSE06-D3(BJ)": -1.03, "ωB97M-V": -1.0, "spread": "0.24 eV (26%)"}, "vibrations": "calculated", "desorption": {"log10_prefactor_per_second_at_250_C": 16.5, "log10_rate_constant_per_second": {"r²SCAN+rVV10": [7.0, 8.8], "rev-vdW-DF2": [8.4, 9.9, 11.0], "optB88-vdW": [5.5, 7.6, 9.0], "HSE06-D3(BJ)": [5.6, 7.7, 9.1], "ωB97M-V": [6.0, 8.0, 9.4]}}}, "fastest_reaction_by_r²SCAN+rVV10_at_250_C": {"equation": "Mo(C₆H₆)₂ → Mo(C₆H₆)* + C₆H₆", "doubts": ["Some of these results are doubtful; see the notes after them."], "sort": "loss of its C₆H₆ to the gas", "lengths_at_its_top_Å": {"Mo–C, parting": 4.2, "Mo–O, forming": 2.78}, "barrier_eV": {"rev-vdW-DF2": 1.87, "optB88-vdW": 1.66, "HSE06-D3(BJ)": 1.85}, "top_eV": {"rev-vdW-DF2": 1.07, "optB88-vdW": 0.62, "HSE06-D3(BJ)": 0.81}, "vibrations": "calculated", "log10_prefactor_per_second_at_250_C": 13.5, "notes_on_the_results": {"doubts": ["Its saddle is that of one stage of the reaction, and wasn't joined to the reactants and the product, so a higher one may lie on the way."]}}, "log10_rate_of_the_fastest_reaction_per_site_per_second": {"rev-vdW-DF2": [-12.2, -9.7, -7.9], "optB88-vdW": [-6.9, -5.4, -4.4], "HSE06-D3(BJ)": [-9.1, -7.2, -5.9]}}}, "co_reactant_on_the_clean_surface": {"TiN(100)": {"cell": "1.16 nm², 104 atoms before the gas, 3×3 k-points and 510 eV", "whole_molecule": {"held_by": "no bond or hydrogen bond, going by distances", "shortest_distances_Å": {"its H to the face's Ti": 2.24}, "bader_charge_of_the_bound_molecule_e": -0.02, "binding_energy_eV": {"r²SCAN+rVV10": -0.18, "rev-vdW-DF2": -0.12, "optB88-vdW": -0.13, "spread": "0.06 eV (33%)"}, "vibrations": "calculated", "desorption": {"log10_rate_constant_per_second": {"r²SCAN+rVV10": ["at once", "at once", "at once"], "rev-vdW-DF2": ["at once", "at once", "at once"], "optB88-vdW": ["at once", "at once", "at once"]}}}, "fastest_reaction_by_r²SCAN+rVV10_at_250_C": {"equation": "H₂ → H* + H*, on the face's metal atoms", "doubts": ["Some of these results are doubtful; see the notes after them."], "sort": "scission of its H–H bond on the face's metal atoms", "lengths_at_its_top_Å": {"H–H, parting": 1.4}, "bader_charge_of_the_gas's_atoms_at_its_end_e": -1.01, "barrier_eV": {"r²SCAN+rVV10": 1.18, "rev-vdW-DF2": 1.27, "optB88-vdW": 1.26, "spread": "0.09 eV (8%)"}, "top_eV": {"r²SCAN+rVV10": 1.01, "rev-vdW-DF2": 1.16, "optB88-vdW": 1.13, "spread": "0.15 eV (15%)"}, "reaction_energy_eV": {"r²SCAN+rVV10": 0.34, "rev-vdW-DF2": 0.64, "optB88-vdW": 0.52, "spread": "0.30 eV (88%)"}, "vibrations": "calculated", "log10_prefactor_per_second_at_250_C": 12.2, "notes_on_the_results": {"doubts": ["By r²SCAN+rVV10 at 250 °C its H could return within a second, so its rate holds only if that H is carried off."]}}, "log10_rate_of_the_fastest_reaction_per_site_per_second": {"r²SCAN+rVV10": [-5.1, -3.6], "rev-vdW-DF2": [-9.1, -6.6, -4.8], "optB88-vdW": [-8.8, -6.3, -4.6]}, "other_reactions": [{"equation": "H₂ → H* + H*, with one H going to the face's N", "r²SCAN+rVV10": {"top_eV": 0.68, "reaction_energy_eV": 0.59}, "notes_on_the_results": {"doubts": ["At 250 °C its product mostly falls back."]}}]}}, "co_reactant_on_what_the_precursor_leaves_at_250_C": {"Al₂O₃": {"the_fragment": "It's the product of Mo(C₆H₆)₂ → Mo(C₆H₆)* + C₆H₆. The fragment is taken as given. By r²SCAN+rVV10 at 250 °C and 10 Pa it forms at 10^-8.2 s⁻¹ for each site. That first reaction has doubts of its own. An atom that is called the face's may be the fragment's.", "cell": "1.11 nm², 124 atoms before the gas, 1×1 k-points and 540 eV", "whole_molecule": {"held_by": "2 bonds between its H and the face's Mo", "shortest_distances_Å": {"its H to the face's Mo": 1.85}, "its_most_stretched_bond": "H–H, by 14%", "bader_charge_of_the_bound_molecule_e": -0.12, "binding_energy_eV": {"r²SCAN+rVV10": -0.4, "rev-vdW-DF2": -0.3, "optB88-vdW": -0.3, "HSE06-D3(BJ)": -0.4, "spread": "0.10 eV (25%)"}, "vibrations": "calculated", "desorption": {"log10_prefactor_per_second_at_250_C": 15.5, "log10_rate_constant_per_second": {"r²SCAN+rVV10": [11.9, 12.6, 13.1], "rev-vdW-DF2": ["at once", "at once", "at once"], "optB88-vdW": ["at once", "at once", "at once"], "HSE06-D3(BJ)": [12.0, 12.7, "at once"]}}}, "fastest_reaction_by_r²SCAN+rVV10_at_250_C": {"equation": "Mo(C₆H₆)* + H₂ → Mo(H₂)* + C₆H₆, with the co-reactant's H–H bond parted", "doubts": ["Some of these results are doubtful; see the notes after them."], "sort": "displacement of the fragment's C₆H₆", "lengths_at_its_top_Å": {"Mo–C, parting": 2.27, "Mo–H, forming": 1.66}, "reaction_energy_with_the_by_product_in_the_gas_eV": {"r²SCAN+rVV10": 1.04, "rev-vdW-DF2": 1.64, "optB88-vdW": 1.48, "HSE06-D3(BJ)": 1.0, "spread": "0.64 eV (62%)"}, "desorption_barrier_of_the_by_product_eV": {"r²SCAN+rVV10": 0.74, "rev-vdW-DF2": 0.63, "optB88-vdW": 0.8, "HSE06-D3(BJ)": 0.85, "spread": "0.22 eV (30%)"}, "vibrations": "calculated", "log10_prefactor_per_second_at_250_C": 13.4, "notes_on_the_results": {"doubts": ["Another proposed path, which might be lower, came to nothing in DFT.", "A stretch of its way has no located saddle, and a higher one may lie there.", "The total spin changes on its way, and that crossing wasn't calculated."]}}, "other_reactions": [{"equation": "Mo(C₆H₆)* + H₂ → MoH(C₆H₆·H)*", "doubts": ["Some of these results are doubtful; see the notes after them."], "r²SCAN+rVV10": {"reaction_energy_eV": -0.22}, "notes_on_the_results": {"doubts": ["At 250 °C its product mostly falls back.", "Its reaction energy is that of a lower form of the product, to which no way was calculated."]}}, {"equation": "Mo(C₆H₆)* + H₂ → MoH(C₆H₆)* + H*, with that H on an atom that held the fragment", "doubts": ["Some of these results are doubtful; see the notes after them."], "r²SCAN+rVV10": {"reaction_energy_eV": 0.77}, "notes_on_the_results": {"doubts": ["At 250 °C its product mostly falls back.", "Another proposed path, which might be lower, came to nothing in DFT.", "Its saddle is very loose, or another motion's.", "Its reaction energy is that of a lower form of the product, to which no way was calculated."]}}]}}, "comparison": {"about": "These are calculated steps on ideal slabs, and no forecast of whether or where a film grows, even where the methods agree. A rule that we built on such steps called 22 of 50 published cases of selective deposition rightly (44%), where always saying “no selectivity” gets 25. What follows comes from the same states as the rates above. The precursor's uptake is how often an empty site gains it for at least a second. Where the bound molecule stays that long, every collision is assumed to count, less any that a calculated saddle before that state turns back. Otherwise it's the collisions times the chance of its likeliest reaction that leaves its central atom there. It has a range where a product can fall back or carry that atom off, or where the whole molecule, if it ignored its neighbours, would fill most sites but leaves within a second, as the further step that uses that state up takes a second or no time. Where r²SCAN+rVV10 has a by-product leave within that second, its calculated exit is the further step, and gives no range.", "log10_of_the_precursor's_uptake_on_TiN(100)_over_that_on_Al₂O₃": {"rev-vdW-DF2": [7.4, 4.8], "optB88-vdW": [4.1, 2.5]}, "at_250_C": "By r²SCAN+rVV10, on TiN(100) the precursor is taken up by reacting (Mo(C₆H₆)₂ → C₁₂H₁₁Mo* + H*, by C–H scission, on the face's metal atoms), at about 10^-2 s⁻¹. On Al₂O₃ the precursor is taken up by reacting (Mo(C₆H₆)₂ → Mo(C₆H₆)* + C₆H₆), at about 10^-8 s⁻¹. On Al₂O₃ part of that reaction's way has no calculated top, so the rate may be too high. On Al₂O₃ that reaction may have an easier way than the one that is given, so the rate may be too low. Its calculated uptake is at least tenfold faster on TiN(100) by all 3 methods."}, "run_times": {"about": "Measured hours of all the calculations that this pair draws on, most of which other records share. A card is a GPU.", "programs": ["dft", "dft", "PET-MAD-S 1.6.0", "simple-dftd3 1.7"], "r²SCAN+rVV10": {"core_hours": 853.52, "card_hours": 0.37}, "rev-vdW-DF2": {"core_hours": 39.82}, "optB88-vdW": {"core_hours": 41.0}, "HSE06-D3(BJ)": {"core_hours": 32.34, "card_hours": 0.02}, "ωB97M-V": {"core_hours": 7.58, "card_hours": 0.02}, "searches, and other runs": {"core_hours": 382.06, "card_hours": 0.23}}}